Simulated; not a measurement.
{"formula": "La2MgIrO6", "space_group": "R-3", "property": "band gap", "method": {"name": "HSE06, without phonons or spin–orbit coupling", "program": "The DFT code (and the DFT code for the ground state's spin–orbit coupling)", "known_error": "In our one test on a magnet of a 4d or 5d metal HSE06's gap was about 2 eV wider than the measured one, and in 44 magnetic insulators of 3d metals it missed by 0.7 eV on average."}, "notes": ["The least direct gap is taken within one spin.", "HSE06's band edges were sought on its k-mesh, at points where the ground state's bands lie at or near their edges, and where its own levels pointed to a narrower gap. So a place that symmetry doesn't fix is usually taken from those bands, and is only rough.", "HSE06 with spin–orbit coupling isn't set up here for magnets.", "Spin–orbit coupling, which is left out, may change this gap.", "An atomic sphere holds only a third to three quarters of a 4d or 5d ion's spin.", "Coordinates of k are in the reciprocal axes of the conventional cell.", "The remaining notes are on the crystal's structure and ground state.", "The ground state's two gaps alone don't show whether spin–orbit coupling has inverted the bands.", "Without a U, r²SCAN can turn an insulating oxide or halide with moments into a metal.", "The magnetic orders were compared without spin–orbit coupling, which is strong on Ir, and can change which is lowest.", "r²SCAN can give a metal moments that are too large, or that the real one lacks, and can choose the wrong order."], "caution": "Some of these results are doubtful; see the notes after them.", "structure": {"cell": {"a": 5.669, "c": 13.288}, "sites": [["La", "6c", 0, 0, 0.2511], ["Mg", "3a", 0, 0, 0], ["Ir", "3b", 0, 0, 0.5], ["O", "18f", 0.0019, 0.4247, 0.2489]], "relaxed_in": "r²SCAN", "starting_structure": "a calculated one from the Alexandria database"}, "values": {"band_gap_eV": 1.2, "gap_type": "indirect", "valence_top_at": "zone-boundary point k = (0, 0.5, 1)", "conduction_bottom_at": "near k = (0.13, 0.2, 0.53)", "least_direct_gap_eV": 1.39, "least_direct_gap_at": "near k = (0.2, 0.2, 0.6)", "band_gap_with_spin_orbit_eV": null, "sizes_of_the_largest_moments_within_atomic_spheres_μB": {"Ir": 0.51}}, "measured": ["Measured on La2MgIrO6 (P21/c): ordered moment 0.6 μB (for Ir, new refinement of earlier neutron powder data)."], "ground_state": {"method": "r²SCAN", "program": "The DFT code, and the DFT code for spin–orbit coupling, in r²SCAN's locally collinear form", "energy_above_hull_meV_per_atom": 7, "band_gap_eV": 0.0, "band_gap_with_spin_orbit_eV": 0.18, "magnetic_order": "ferromagnetic", "kind_of_order_is_decided_in_this_method": false}, "notes_on_the_results": {"notes": ["Both edges belong to the minority spin.", "HSE06 can hold up moments and open a false gap in a compound of a 4d or 5d metal that is really a metal, as many ruthenates and molybdates are.", "The structure was relaxed as a metal's, since r²SCAN leaves it no gap.", "The remaining notes are on the crystal's structure and ground state.", "The crystal lies 7 meV per atom above another structure of this formula, one from the Materials Project in space group P2_1/c.", "The magnetic order is undecided, since the lowest states are too close to rank with confidence.", "A distortion to a lower symmetry strains the crystal by up to 1.0% and shifts atoms by up to 0.05 Å, which is averaged out in the structure that is given.", "Spin–orbit coupling takes the ground state's largest spin moment from 0.47 to 0.06 μB.", "The run with the coupling has a gap of 0.18 eV, and the ground state has none without it, where one under 0.05 eV counts as none. The spins' common axis was held where it started, and another may be lower in energy.", "With spin–orbit coupling, Ir's spin density can point many ways within each atom, and r²SCAN has no unique form for that. The run with it takes the locally collinear form, which follows the spin's direction at each point. The gap and Ir's spin can depend strongly on that choice, and on the code. The projected form, which is the DFT code's default and takes only the spin along one axis, tends to give narrower gaps, and the multicollinear form wider ones. None is known to be the most accurate."]}, "run_times": {"this_property": ["HSE06 single point with band energies, 2 runs (10 atoms, 5×5×5 k-mesh, spin-polarised): 55 s (bands at 13 k-points) and 73 s (bands at 14 k-points) on 16 vCPUs (AMD EPYC)."]}}